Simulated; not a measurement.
{"formula": "Ta4AlC3", "space_group": "P6_3/mmc", "property": "the elastic constants, and the bulk, shear and Young's moduli", "method": {"name": "small strains, starting from the crystal as relaxed in LAK", "program": "VASP 6.6.1", "run_in": "LAK", "as_run": ["VASP strained the relaxed crystal, in LAK."], "in_general": "The cell is strained slightly along each independent direction, its atoms are relaxed, and the elastic constants are read from the stresses, in the ground state's own method and magnetic order. The moduli are Hill's means for a dense polycrystal at 0 K. They say how a perfect crystal gives at first, and nothing of when it yields or breaks. Our DFT code, VASP or ABINIT gives the forces and stresses, and our own scripts fit the constants to them. Outside our DFT code they also relax the atoms, and they correct VASP's stress for its cutoff.", "caveats": ["Two forms have this group. This is β, with some Ta in trigonal prisms of C, and α is calculated apart."]}, "notes": ["VASP strained the relaxed crystal, in LAK."], "structure": {"cell": {"a": 3.106, "c": 24.735}, "sites": [["Ta", "4f", "1/3", "2/3", 0.0546], ["Ta", "4f", "1/3", "2/3", 0.6594], ["Al", "2c", "1/3", "2/3", 0.25], ["C", "2a", 0, 0, 0], ["C", "4e", 0, 0, 0.1103]], "relaxed_in": "LAK", "starting_structure": "a calculated one from the Materials Project"}, "values": {"bulk_modulus_in_GPa": 249, "shear_modulus_in_GPa": 157, "Young's_modulus_in_GPa": 390}, "notes_on_the_results": {"notes": ["Elastic constants in GPa (atoms relaxed under strains of about 2%, x along a and y in the plane of a and b): C₁₁ = 485, C₁₂ = 141, C₁₃ = 136, C₃₃ = 444, C₄₄ = 142.", "A polycrystal, by Hill's mean: bulk modulus 249 GPa, shear modulus 157 GPa, Young's modulus 390 GPa, Poisson's ratio 0.24."]}, "run_times": {"this_calculation": ["The learned potential PET-OMat, finite-difference Hessian to precondition DFT's relaxation, 4 runs (16 atoms): 12 to 13 s each on 4 vCPUs (AMD EPYC), summing to 49 s.", "VASP, LAK relaxation in a fixed cell for the elastic constants, 2 runs (16 atoms, 1,083 k-points, 4 steps): 20 to 37 min each on 16 vCPUs.", "VASP, LAK relaxation in a fixed cell for the elastic constants, 2 runs (16 atoms, 1,083 k-points): 92 min (4 steps) and 2.0 h (17 steps) on 32 vCPUs (AMD EPYC).", "Together these used 129 vCPU-hours."]}}